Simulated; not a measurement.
{"material": "amorphous Nb₄₄Si₃₄Ti₂₂ oxide", "family": "optical oxide films and glasses", "design": {"base": "Nb", "second": "Ti", "second_percent": 22, "third": "Si", "third_percent": 34, "fourth": null, "fourth_percent": 0}, "nominal_atomic_percent": {"Nb": 13.66, "O": 68.94, "Si": 10.56, "Ti": 6.83}, "method": "One cell of this glass, which learned potentials quenched from the melt and DFT then relaxed. One cell's values scatter about the glass's. Springs kept the hot anions from pairing. So fast a quench leaves more disorder than a real glass has, and the composition may really crystallise or unmix. VASP then calculated the cells in r²SCAN+rVV10 at one k-point, without spin. A cell counts as relaxed if no force is over 0.15 eV/Å. A learned potential proposes how the ions follow a strain or a field, and directions in which it slides are pinned. That can leave one cell's modulus a fifth too high. The moduli are Voigt's averages, an upper bound. Neighbours are counted within 1.32 times the cation's usual distance to its three nearest anions, and their means are over the cations. The mean bond length averages each kind of bond's median. The formation energy is from the elements' crystals and molecules, whose runs had their own cutoff and k-meshes, with no correction. The electrons' responses are plain r²SCAN's. The spectrum is of independent electrons on a finer mesh, with the empty bands raised by HSE06's shift. Tauc's line is fitted where α is 30,000 to 200,000 per cm, and no gap is given where it ends well below the cells' lowest transitions. The index is at 633 nm, from ε∞ in a finite field, with that spectrum's dispersion.", "check_against_measurements": {"summary": "Against measurements on dense films and bulk glasses of oxides and oxynitrides, this method's mean error, and its root-mean-square error in a change, were: density 1% low and 5% (45 cases); Young's modulus 18% low and 21% (29 cases); index 1% high and 3% (34 cases); dielectric constant κ 3% low and 37% (76 cases); Tauc gap 13% low and 23% (31 cases, and 1 with no value). Over amorphous materials of all sorts, they were 1% high and 2% for 50 bond lengths, and 1% high and 13% for 53 coordination numbers. No formation energy or thermal conductivity was compared.", "properties": {"density": {"bar": "met", "least_change_taken_as_resolved": "12%"}, "Young's modulus": {"bar": "missed, with an error in a change of 21% (23% among films), against a bar of 11% and 64% for predicting no change", "least_change_taken_as_resolved": "26%"}, "refractive index": {"bar": "missed, with an error in a change of 4.1% among films, against a bar of 3.5% and 19% for predicting no change", "least_change_taken_as_resolved": "7%"}, "dielectric constant κ": {"bar": "missed, with an error in a change of 37% (45% among films), against a bar of 15% and 90% for predicting no change", "least_change_taken_as_resolved": "57%"}, "Tauc gap": {"bar": "missed, with an error in a change of 23%, against a bar of 9% and 39% for predicting no change", "least_change_taken_as_resolved": "26%"}, "mean bond length": {"bar": "missed, with an error in a change of 2.7% among films, against a bar of 2% and 22% for predicting no change", "least_change_taken_as_resolved": "4%"}, "mean coordination number": {"bar": "missed, with an error in a change of 13% (15% among films), against a bar of 10% and 69% for predicting no change", "least_change_taken_as_resolved": "17%"}}}, "atoms_in_the_cell": {"Nb": 14, "O": 71, "Si": 11, "Ti": 7}, "density_g_per_cm3": 3.303, "youngs_modulus_gpa": 61.845, "mean_coordination": 4.938, "mean_bond_length_angstrom": 1.849, "formation_energy_ev_per_atom": -2.94, "static_dielectric_constant": 14.929, "refractive_index": 1.919, "tauc_gap_ev": 4.241, "bulk_modulus_gpa": 45.491, "shear_modulus_gpa": 24.283, "electronic_dielectric_constant": 3.515, "hse06_gap_between_levels_at_gamma_ev": 4.082, "failures": [], "structure_from_the_learned_potential": {"cubic_cell_side_angstrom": 11.668, "positions_angstrom": {"Nb": [[8.625, 9.669, 4.61], [10.591, 5.773, 8.669], [10.517, 2.889, 0.133], [0.375, 10.568, 9.087], [5.128, 0.103, 10.486], [1.973, 1.408, 11.483], [4.113, 7.181, 6.3], [11.404, 10.909, 2.726], [4.898, 1.394, 7.51], [4.891, 8.199, 11.616], [6.383, 5.27, 1.169], [7.801, 7.737, 10.35], [6.073, 8.337, 3.423], [10.935, 9.224, 11.644]], "O": [[4.669, 9.728, 10.358], [3.053, 1.997, 7.701], [1.213, 0.37, 1.452], [0.29, 6.252, 9.78], [7.422, 0.364, 1.929], [5.075, 6.324, 0.475], [9.129, 6.8, 9.085], [1.219, 2.385, 5.914], [11.663, 0.427, 8.082], [3.577, 0.21, 11.437], [9.557, 4.258, 8.767], [7.12, 8.917, 0.088], [5.533, 3.787, 2.163], [9.876, 4.462, 11.142], [4.803, 7.337, 4.605], [5.131, 8.703, 1.789], [10.21, 3.347, 2.013], [10.648, 1.971, 10.042], [6.726, 6.513, 2.506], [8.813, 11.397, 8.537], [7.883, 2.333, 9.87], [5.173, 5.905, 7.128], [4.204, 4.609, 9.133], [1.413, 2.566, 3.403], [5.31, 3.277, 7.173], [3.042, 7.694, 8.935], [7.534, 8.111, 4.702], [4.532, 0.308, 5.975], [4.422, 8.856, 7.002], [8.063, 9.054, 8.986], [7.39, 3.615, 0.259], [9.602, 10.393, 1.152], [10.728, 10.699, 10.547], [3.073, 7.981, 11.61], [10.678, 9.5, 8.221], [5.967, 7.509, 10.046], [1.262, 0.258, 10.302], [11.533, 5.96, 6.975], [10.701, 2.908, 4.528], [0.894, 4.79, 4.848], [2.5, 5.485, 10.834], [7.622, 5.909, 11.284], [2.082, 10.102, 8.373], [9.592, 8.007, 11.415], [1.032, 11.384, 3.863], [0.557, 3.005, 8.314], [2.187, 4.521, 7.107], [5.605, 1.617, 0.512], [8.31, 2.263, 3.557], [6.835, 4.702, 8.901], [9.19, 1.514, 0.46], [0.738, 8.774, 10.446], [10.336, 9.696, 3.885], [0.257, 9.418, 1.601], [5.442, 10.02, 4.247], [3.26, 2.141, 1.545], [2.683, 2.793, 10.378], [5.949, 1.042, 3.976], [4.539, 3.926, 11.634], [4.596, 11.251, 8.538], [8.141, 11.46, 4.451], [10.383, 0.828, 2.885], [5.276, 1.663, 9.472], [8.822, 9.699, 6.473], [7.604, 9.471, 2.707], [2.273, 6.811, 6.01], [3.616, 0.114, 3.498], [0.691, 2.748, 0.365], [9.761, 2.044, 7.501], [6.829, 1.174, 7.226], [6.968, 11.497, 11.113]], "Si": [[9.096, 9.884, 8.068], [3.435, 4.236, 10.484], [1.254, 5.546, 6.237], [0.618, 3.189, 4.649], [5.433, 4.585, 8.109], [9.904, 2.364, 3.232], [4.698, 2.801, 1.144], [1.826, 2.936, 7.303], [4.888, 11.558, 4.447], [11.049, 1.905, 8.497], [7.454, 0.903, 3.461]], "Ti": [[7.492, 1.731, 0.001], [7.853, 10.407, 1.073], [2.2, 1.029, 2.869], [1.975, 7.164, 10.271], [8.257, 1.394, 8.258], [8.136, 4.327, 10.166], [3.757, 9.516, 8.616]]}}, "structure_relaxed_by_dft": {"cubic_cell_side_angstrom": 11.57, "positions_angstrom": {"Nb": [[8.382, 9.668, 4.639], [10.365, 5.333, 8.673], [10.444, 2.836, 11.512], [0.436, 10.383, 9.048], [5.203, 0.166, 10.445], [2.011, 1.253, 11.479], [3.76, 7.197, 6.549], [11.193, 10.804, 2.759], [5.078, 1.581, 7.452], [4.908, 8.071, 11.558], [6.381, 5.206, 1.289], [7.807, 7.601, 10.297], [5.805, 8.196, 3.594], [10.895, 9.029, 0.034]], "O": [[4.874, 9.688, 10.291], [3.176, 2.115, 7.473], [1.18, 0.351, 1.518], [0.26, 6.093, 9.528], [7.486, 0.418, 1.869], [5.053, 6.22, 0.546], [8.968, 6.467, 9.049], [1.197, 2.515, 5.786], [0.381, 0.357, 7.962], [3.593, 0.101, 11.331], [9.049, 3.894, 8.433], [7.082, 8.736, 0.178], [5.47, 3.705, 2.181], [9.919, 4.438, 10.627], [4.518, 7.373, 4.736], [4.988, 8.547, 1.846], [10.072, 3.365, 1.789], [10.5, 1.904, 9.683], [6.592, 6.429, 2.645], [8.77, 11.486, 8.512], [7.789, 2.302, 9.919], [5.052, 6.005, 7.152], [4.011, 4.472, 8.984], [1.338, 2.672, 3.266], [5.355, 3.433, 6.989], [2.926, 7.258, 8.491], [7.326, 8.065, 4.763], [4.802, 0.381, 5.995], [4.421, 8.866, 7.001], [8.165, 8.994, 9.047], [7.466, 3.511, 0.415], [9.553, 10.204, 1.224], [10.618, 10.455, 10.472], [3.141, 7.89, 11.167], [10.605, 9.542, 8.055], [5.973, 7.388, 9.97], [1.171, 0.129, 10.353], [11.231, 5.648, 6.958], [10.545, 3.031, 4.368], [0.796, 4.904, 4.704], [2.41, 5.341, 10.762], [7.592, 5.804, 11.33], [2.191, 9.871, 8.531], [9.547, 7.802, 11.394], [0.87, 11.389, 3.943], [0.723, 3.025, 8.24], [2.198, 4.652, 6.902], [5.585, 1.558, 0.486], [8.18, 2.381, 3.425], [6.582, 4.729, 9.002], [9.32, 1.349, 0.318], [0.718, 8.545, 10.352], [10.116, 9.682, 3.947], [0.298, 9.35, 1.666], [5.357, 9.984, 4.261], [3.244, 2.04, 1.557], [2.668, 2.622, 10.32], [5.807, 1.09, 3.73], [4.506, 3.834, 11.513], [4.66, 11.253, 8.466], [7.987, 11.498, 4.464], [10.233, 0.882, 2.807], [5.257, 1.751, 9.402], [8.564, 9.73, 6.505], [7.457, 9.448, 2.767], [1.923, 6.989, 5.97], [3.451, 0.16, 3.713], [0.644, 2.659, 0.238], [10.041, 1.889, 7.141], [7.013, 1.523, 7.285], [6.988, 11.348, 11.063]], "Si": [[9.015, 9.968, 8.056], [3.36, 4.094, 10.395], [1.078, 5.606, 6.141], [0.555, 3.304, 4.522], [5.292, 4.651, 8.038], [9.779, 2.438, 3.078], [4.659, 2.732, 1.145], [1.935, 3.048, 7.132], [4.862, 11.529, 4.444], [11.226, 1.787, 8.244], [7.369, 0.985, 3.391]], "Ti": [[7.557, 1.652, 0.131], [7.79, 10.224, 1.141], [2.063, 1.034, 2.99], [1.929, 6.934, 9.963], [8.544, 1.723, 8.202], [7.936, 4.229, 10.091], [3.951, 9.609, 8.619]]}}, "run_times": ["melt and quench on the learned potential PET-MAD-S 1.6 (with VASP's single points, to correct its pressure), 6 runs (100 to 103 atoms): 3,591 to 7,209 s each on 4 vCPUs (Intel Xeon).", "r²SCAN+rVV10 relaxation in VASP, 6 runs (100 to 103 atoms): 464 to 3,316 s each on 16 vCPUs (AMD EPYC, Intel Xeon).", "r²SCAN response to a field in VASP, 4 runs (100 to 103 atoms): 3,484 to 3,922 s each on 16 vCPUs (AMD EPYC, Intel Xeon).", "r²SCAN response to a field in VASP (again, by damped steps, as the Born charges had missed their sum rule), 2 runs (103 atoms): 3,639 to 8,833 s each on 16 vCPUs (AMD EPYC).", "r²SCAN+rVV10 force constants in VASP, 4 runs (100 to 103 atoms): 642 to 1,808 s each on 16 vCPUs (AMD EPYC).", "r²SCAN+rVV10 elastic constants in VASP, 6 runs (100 to 103 atoms): 952 to 2,631 s each on 16 vCPUs (AMD EPYC, Intel Xeon).", "HSE06 levels in VASP, 4 runs (100 to 103 atoms): 295 to 541 s each on 16 vCPUs (AMD EPYC).", "r²SCAN optical spectrum in VASP, 4 runs (100 to 103 atoms): 727 to 1,623 s each on 16 vCPUs (AMD EPYC, Intel Xeon)."]}